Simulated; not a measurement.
{"formula": "Cs3LiPu2S6", "space_group": "C2/m", "property": "magnetic ground state among collinear orders", "method": {"name": "r²SCAN+rVV10", "program": "dft", "known_error": "On compounds of Ce, Yb and the actinides in our tests, it told rightly whether a magnet has a net moment or is an antiferromagnet in 29 of 41, and gave moments to 30 of 43 that have no magnetic order."}, "notes": ["The moments are spins alone, and a site's is that within a sphere whose radius is about 0.4 of its atom's shortest bond.", "A label such as S1 counts that element's sites, in the structure's order.", "The values with spin–orbit coupling rest on a further run, with no atom moved and the spins started along c. All the others leave it out. A small change in an actinide's spin doesn't show that the coupling matters little.", "A partly filled 5f shell has several states in r²SCAN, and a calculation can end in one that is up to 0.1 eV per atom above the lowest, with another gap and another ranking of the magnetic orders.", "The moments on plutonium are the spins alone, without the orbital moment, which opposes the spin and is usually as large or larger. The real moments on plutonium, and their order, may be quite different, or they may vanish. With five 5f electrons plutonium's real moment is about 1 μB at most, and with six it is zero, so a larger spin here doesn't mean a larger real moment.", "r²SCAN puts the filled 5f levels of plutonium too high and the empty ones too low, so the real gap may be much wider than r²SCAN's.", "With spin–orbit coupling a gap in r²SCAN+rVV10 is usually too narrow, so it needn't be nearer the real one than the gap without."], "caution": "Some of these results are doubtful; see the notes after them.", "structure": {"cell": {"a": 7.011, "b": 12.291, "c": 8.286, "beta": 106.42}, "sites": [["Cs", "2a", 0, 0, 0], ["Cs", "4g", 0, 0.3429, 0], ["Li", "2d", 0, 0.5, 0.5], ["Pu", "4h", 0, 0.1669, 0.5], ["S", "4i", 0.2112, 0, 0.6755], ["S", "8j", 0.2363, 0.3235, 0.6835]], "relaxed_in": "r²SCAN+rVV10", "starting_structure": "a calculated one from the Alexandria database"}, "values": {"magnetic_order": "ferromagnetic", "kind_of_order_is_decided_in_this_method": false, "net_moment_μB_per_formula_unit": 8.0, "magnetisation_T": 0.27, "site_moments_μB": {"Pu": 4.03, "S1": -0.09, "S2": -0.09}, "with_spin_orbit": {"sizes_of_spin_moments_μB": {"Pu": 3.82}, "net_spin_moment_μB_per_formula_unit": 7.72}, "without_it_on_the_same_k_points": {"sizes_of_spin_moments_μB": {"Pu": 4.03}, "net_spin_moment_μB_per_formula_unit": 8.0}, "list_of_orders_from_another_structure_or_filling": [{"order": "spins opposed in half of the Pu–Pu pairs at 4.10 Å, none at 4.13 Å and all at 8.18 Å", "energy_meV_per_magnetic_atom": -70}, {"order": "spins opposed in half of the Pu–Pu pairs at 4.10 Å, none at 4.13 Å and none at 8.18 Å", "energy_meV_per_magnetic_atom": -70}, {"order": "spins opposed in none of the Pu–Pu pairs at 4.10 Å, all at 4.13 Å and all at 8.18 Å", "energy_meV_per_magnetic_atom": -69}, {"order": "spins opposed in none of the Pu–Pu pairs at 4.10 Å, all at 4.13 Å and none at 8.18 Å", "energy_meV_per_magnetic_atom": -68}, {"order": "spins opposed in all of the Pu–Pu pairs at 4.10 Å, none at 4.13 Å and all at 8.18 Å", "energy_meV_per_magnetic_atom": -60}, {"order": "parallel spins", "energy_meV_per_magnetic_atom": 0}]}, "ground_state": {"method": "r²SCAN+rVV10", "program": "dft", "energy_above_hull_meV_per_atom": 29}, "notes_on_the_results": {"notes": ["By their coarse meshes of k-points, the list's energies can be several meV off.", "The magnetic order is undecided, since an order that lay near or below parallel spins in rougher runs has no final run on this structure. The values are for the lowest that has one.", "This is the lowest state found from 12 collinear starts. The list's distances and energies, per Pu, are from rougher runs with fewer k-points, on the structure to which parallel spins first relaxed. With the two compared states relaxed and with the full k-points, the best other state lies 14.4 meV per Pu higher. The list leaves out further states, from −61 up.", "Parallel spins gain 109 meV per Pu by a distortion that changes the crystal's symmetry, to which an opposed order led. Much of that gain may come from another filling of the f orbitals, and not from the atoms' moves.", "A distortion to a lower symmetry strains the crystal by up to 0.8% and shifts atoms by up to 0.01 Å, which is averaged out in the structure that is given.", "Another order, which lay 47 meV per Pu below parallel spins in the rougher runs, has no final run on this state's structure. So their lead may be smaller.", "The list is from before parallel spins gained 109 meV per Pu, so its differences hold much of that gain, and aren't couplings of the spins."]}}